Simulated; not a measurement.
{"formula": "Pd3PtS4", "space_group": "P4_2/m", "property": "Bader charges", "method": {"name": "r²SCAN, with Bader's analysis of the density", "program": "our DFT code", "known_error": "In our tests on over 100 crystals, our DFT code's and VASP's mean charges of an element differed by 0.01 e in the median, and by about 0.3 e at most, in perchlorates, where our DFT code's match a calculation with all the electrons."}, "notes": ["A Bader charge is not an oxidation state: in a salt it's usually smaller, and in an alloy it also counts how the atoms share the space.", "Our own script averages the atoms' charges, and gives any maximum of the density on a bond between two like atoms of a non-metal or metalloid to those atoms.", "The values leave out spin–orbit coupling.", "The remaining notes are on the crystal's structure and ground state.", "The ground state's two gaps alone don't show whether spin–orbit coupling has inverted the bands.", "With spin–orbit coupling a gap in r²SCAN is usually too narrow, unless the bands are inverted, so it needn't be nearer the real one than the gap without."], "caution": "The crystal's structure or ground state is in some doubt; see the notes after the results.", "structure": {"cell": {"a": 6.455, "c": 6.647}, "sites": [["Pd", "2c", 0, 0.5, 0], ["Pd", "4j", 0.47, 0.2549, 0], ["Pt", "2e", 0, 0, 0.25], ["S", "8k", 0.1925, 0.3057, 0.2285]], "relaxed_in": "r²SCAN", "starting_structure": "a calculated one, made by putting other elements into a structure from the Materials Project or the Crystallography Open Database and relaxing it with the learned potential PET-OMat"}, "values": {"mean_charges_e": {"Pd": 0.39, "Pt": 0.32, "S": -0.38}, "mean_basin_volumes_Å3": {"Pd": 17.0, "Pt": 19.3, "S": 17.1}}, "ground_state": {"method": "r²SCAN", "program": "our DFT code", "energy_above_hull_meV_per_atom": 4, "magnetic_order": "none"}, "notes_on_the_results": {"notes": ["The remaining notes are on the crystal's structure and ground state.", "In r²SCAN, a gap as narrow as this crystal's is often half the real one, or less."]}, "run_times": {"this_property": ["Our DFT code, r²SCAN single point with Bader charges (16 atoms, 128 k-points): 26 s on 4 vCPUs (AMD EPYC)."]}}